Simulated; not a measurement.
{"formula": "Ti8C3N4", "space_group": "C2/m", "property": "plasma frequency and Fermi velocity", "method": {"name": "r²SCAN", "program": "The DFT code and BoltzTraP2 26.3.1", "known_error": "In our tests on 28 metals, its plasma frequencies missed the measured ones by 13% in the median and were mostly too high, most of all in the magnets Fe and FeSn, at 1.7 and 2.6 times the measured."}, "notes": ["BoltzTraP2 interpolated the bands from 2796 irreducible k-points. The sums over the Fermi surface are at 300 K, without spin–orbit coupling. The plasma frequency is Drude's, unscreened. All electrons are taken to have one mean free path λ, which isn't calculated. Correlations that make electrons heavier are left out."], "structure": {"cell": {"a": 8.531, "b": 8.537, "c": 6.026, "beta": 134.93}, "sites": [["Ti", "4g", 0, 0.2479, 0], ["Ti", "4h", 0, 0.2576, 0.5], ["Ti", "4i", 0.2574, 0, 0.4991], ["Ti", "4i", 0.2585, 0, 0.0147], ["C", "2a", 0, 0, 0], ["C", "4e", 0.25, 0.25, 0], ["N", "2b", 0, 0.5, 0], ["N", "2d", 0, 0.5, 0.5], ["N", "4f", 0.25, 0.25, 0.5]], "relaxed_in": "r²SCAN", "starting_structure": "a calculated one from the Alexandria database"}, "values": {"plasma_frequency_eV": 3.65, "rms_fermi_velocity_1e5_m_per_s": 4.52, "resistivity_times_mean_free_path_1e-16_ohm_m2": 17.8, "lowest_plasma_frequency_eV": 3.49, "highest_plasma_frequency_eV": 3.79, "resistivity_times_mean_free_path_along_best_axis_1e-16_ohm_m2": 15.7, "resistivity_times_mean_free_path_along_worst_axis_1e-16_ohm_m2": 20.3}, "ground_state": {"method": "r²SCAN", "program": "dft", "energy_above_hull_meV_per_atom": 26, "magnetic_order": "none"}, "notes_on_the_results": {"notes": ["The plasma frequency is 3.79 eV at 16° from the normal to the ab plane, 3.67 along b and 3.49 at 16° from a, with a root mean square of 3.65. On their own k-mesh, these sums have 0.26 states per eV and atom at the Fermi level.", "The resistivity times λ is 15.7 × 10⁻¹⁶ Ω m² at 10° from the normal to the ab plane, 17.9 along b and 20.3 at 10° from a, with a harmonic mean of 17.8."]}, "run_times": {"this_property": ["r²SCAN single point with band energies, 8 runs (15 atoms, 300 k-points): from 8 s (bands at 150 k-points) to 36 s (bands at 1,398 k-points) on 16 vCPUs (AMD EPYC), summing to 3.0 min.", "BoltzTraP2, band interpolation and Boltzmann transport, 4 runs (15 atoms, 5 bands): from 3 s (150 irreducible k-points) to 38 s (2,796 irreducible k-points) on 4 vCPUs (AMD EPYC), summing to 54 s.", "Together these used 51 vCPU-minutes."]}}